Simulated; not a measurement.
{"material": "amorphous SiO₂/largely crystalline HfO₂ with an oxide layer of 50% Lu and 50% Tl", "family": "dipole layers between amorphous silica and largely crystalline hafnia", "design": {"dopant": "Tl", "codopant": "Lu", "share": 50}, "added_cations_1e14_per_cm2": {"Lu": 3.63, "Tl": 3.63}, "method": "Learned potentials made this structure. NEP89 quenched the two films, and PET-MAD relaxed them, and then, with every mass set to 25 u, melted the middle of the stack at 5000 K, held it at 3200 K for 4.5 ps, cooled it to 1400 K in 9 ps and then to 100 K, and relaxed it. r²SCAN at 500 eV (PAW, Γ point, dipole correction) then relaxed it for up to 12 steps, towards 0.12 eV/Å. Atoms tagged 0 stayed where the potentials put them, and those tagged 2 moved as one body. The undoped stacks' and crystalline oxides' values were calculated beforehand in the DFT code, with the same PAW files. A threshold shift is the vacuum step of a blank, which is the same stack with a layer of HfO₂, less this stack's.", "check_against_measurements": "This method missed its check: for six elements, differences between mean shifts were 0.32 V off, where 0.25 was allowed and predicting no change gives 0.44. That supports a large change's direction, and not its size. The other quantities are unchecked. No measured shift was compared for Lu. No measured shift was compared for Tl.", "limits": "There is no silicon channel, gate metal or fixed charge, and the layer was put at the interface by hand. The potentials have no explicit long-range electrostatics. PET-MAD's energies favour large dipoles more than r²SCAN's do, so it probably exaggerates differences between layers. The slab's free faces can set its gap. The melt's height is fixed by an assumed volume for each oxide, which the added thickness mostly repeats.", "note": "This is one small glass. Its step scatters from glass to glass by 0.6 to 1.2 V, depending on the layer, so only the mean of many is a prediction. A state's shares are as the DFT code divides it among the atoms, and another division would give other shares.", "zero_of_the_shifts": "The blank only adds HfO₂ to HfO₂, which should shift nothing, yet its vacuum step lies 0.26 ± 0.05 V from that of the stack with no layer, for an unknown cause. So the zero of these shifts is unsure by about that much, and those from the blank were mostly more negative than the measured ones.", "threshold_shift_of_all_cells_V": {"mean": -0.734, "standard_error": 0.084, "cells": 125, "mean_from_the_stack_with_no_layer": -0.454}, "r2SCAN": {"vacuum_step_hafnia_less_silica_eV": 0.044, "slab_gap_eV": 3.492, "highest_filled_state_shares": {"O": 0.69, "Si": 0.0, "Hf": 0.02, "Lu": 0.07, "Tl": 0.21}, "lowest_empty_state_shares": {"O": 0.43, "Si": 0.06, "Hf": 0.0, "Lu": 0.0, "Tl": 0.51}, "threshold_shift_V": -1.988, "largest_force_left_eV_per_angstrom": 0.64, "dopants": {"Lu": {"effective_coordination_number": 4.98, "oxygen_bond_angstrom": 2.172, "share_of_its_oxygens_on_Si": 0.28, "share_of_its_oxygens_on_Hf": 0.67}, "Tl": {"effective_coordination_number": 4.9, "oxygen_bond_angstrom": 2.716, "share_of_its_oxygens_on_Si": 0.48, "share_of_its_oxygens_on_Hf": 0.48}}, "Si_O_Si_bridges": 45, "oxygens_on_one_Si": 6, "O_O_bonds": 0}, "structure_from_the_learned_potentials": {"cell_angstrom": [10.5, 10.5, 29.0], "elements": "O O O O O Si Si O Si Si Si Si O O O O O O Si O O O Si O Si Si O Si Si O O O O O O Si O O O O Si O O O O Si Si Si O O O Si Si Si O O O O O O O Si O O O Si O O Si Si O O Hf Hf O Hf Hf O Hf O O O O O Hf O O O O Hf O O Hf Hf Hf Hf Hf O Hf O O Hf Hf O O O O O O O O Hf O O Hf O Hf O O O O O Hf O O Hf O O O O O Hf O O O O Hf O Hf O O O Hf O Lu Tl Tl O O Tl O O O Tl Lu Lu O O O Lu", "tags": "1110001010101101001111000100110001011100111010110101001111011100011100002121211222111211111221211111222121112222222222212111111221222111211212221111111111111111", "positions_angstrom": [[7.428, 0.691, 9.659], [0.827, 7.96, 9.166], [0.794, 8.732, 11.883], [3.056, 2.138, 5.211], [9.836, 2.84, 7.504], [6.588, 8.017, 8.46], [8.622, 8.371, 13.485], [6.633, 6.939, 7.256], [2.452, 8.204, 9.112], [5.746, 5.693, 6.768], [6.664, 3.965, 12.233], [9.728, 3.36, 5.949], [9.553, 9.832, 10.32], [3.0, 1.87, 11.252], [7.892, 8.933, 8.306], [5.551, 0.898, 11.508], [4.562, 0.267, 6.378], [6.863, 2.815, 7.444], [7.595, 6.668, 10.853], [0.025, 4.958, 13.565], [7.478, 2.712, 11.497], [6.434, 7.436, 9.966], [1.737, 2.535, 6.044], [1.404, 1.349, 7.121], [3.181, 6.99, 6.624], [10.447, 6.604, 9.577], [0.522, 5.616, 8.453], [4.098, 9.515, 7.245], [10.301, 10.011, 11.756], [3.111, 8.899, 12.992], [2.936, 9.624, 8.396], [5.341, 8.984, 8.134], [10.031, 4.957, 6.074], [0.588, 0.941, 11.907], [1.696, 6.51, 6.222], [1.368, 2.118, 11.07], [2.954, 7.936, 10.632], [2.237, 10.278, 15.11], [3.284, 7.019, 8.258], [5.412, 4.876, 8.129], [2.19, 7.958, 12.097], [0.737, 1.902, 9.564], [6.81, 5.235, 11.141], [1.871, 3.975, 6.813], [5.077, 3.306, 12.377], [6.883, 3.196, 5.849], [0.901, 5.173, 12.261], [4.346, 1.811, 12.168], [3.531, 8.483, 6.122], [1.268, 3.667, 11.641], [0.426, 2.668, 5.089], [3.486, 9.964, 14.165], [5.512, 3.273, 8.244], [0.095, 1.511, 8.076], [8.824, 6.659, 9.725], [7.24, 4.512, 13.574], [0.32, 5.96, 10.986], [7.387, 8.869, 14.381], [6.562, 4.777, 5.719], [2.073, 6.378, 12.633], [9.155, 9.822, 12.856], [8.56, 10.167, 9.105], [9.449, 0.382, 7.978], [4.343, 6.039, 6.044], [8.344, 2.953, 5.241], [6.609, 1.707, 10.567], [5.615, 2.708, 9.722], [8.063, 7.446, 12.177], [0.892, 5.282, 6.914], [4.426, 1.811, 6.002], [4.299, 2.592, 7.425], [5.72, 2.302, 5.154], [7.373, 1.764, 23.481], [0.398, 3.316, 19.853], [2.12, 0.62, 23.901], [0.323, 7.785, 19.749], [3.872, 1.77, 23.481], [5.514, 9.452, 20.201], [0.522, 0.272, 19.442], [2.117, 5.874, 23.909], [0.37, 3.023, 21.902], [9.12, 8.313, 23.85], [0.487, 9.049, 18.157], [0.01, 3.525, 17.9], [3.653, 2.962, 19.773], [5.625, 0.62, 23.904], [4.737, 9.375, 14.926], [1.843, 4.662, 16.202], [1.916, 9.528, 20.291], [7.606, 2.753, 19.818], [9.558, 1.726, 19.752], [0.367, 5.549, 22.094], [3.868, 7.024, 23.479], [2.089, 9.426, 16.934], [9.12, 9.681, 22.372], [2.41, 5.908, 17.79], [7.304, 8.0, 19.62], [5.627, 3.834, 20.211], [8.944, 5.368, 18.172], [9.034, 6.899, 19.792], [9.118, 5.872, 23.911], [0.369, 1.766, 23.482], [5.621, 9.685, 22.376], [6.96, 1.119, 19.151], [5.62, 5.876, 23.908], [4.188, 6.827, 17.965], [4.276, 1.592, 18.605], [0.335, 6.234, 18.117], [7.372, 0.298, 22.083], [5.619, 3.062, 23.856], [9.121, 3.058, 23.864], [2.119, 9.687, 22.372], [2.117, 8.315, 23.844], [0.369, 8.275, 21.892], [7.37, 7.021, 23.481], [0.369, 0.302, 22.086], [9.12, 4.431, 22.389], [7.379, 3.021, 21.903], [5.616, 8.316, 23.85], [3.712, 9.388, 18.087], [3.871, 8.276, 21.892], [2.228, 6.982, 19.651], [1.204, 2.733, 16.57], [2.074, 4.346, 20.303], [7.001, 9.105, 18.033], [5.516, 0.064, 18.286], [5.639, 6.87, 20.058], [7.375, 8.27, 21.894], [3.869, 5.548, 22.095], [1.275, 0.836, 17.488], [3.873, 0.302, 22.088], [5.62, 4.436, 22.386], [2.122, 3.061, 23.856], [3.64, 4.286, 18.253], [1.809, 1.84, 19.86], [9.132, 5.162, 16.13], [0.368, 7.023, 23.478], [5.997, 0.712, 16.47], [3.971, 8.048, 19.7], [9.119, 0.615, 23.902], [9.441, 9.482, 20.203], [7.372, 5.548, 22.095], [2.117, 4.434, 22.385], [3.872, 3.024, 21.899], [5.625, 5.3, 18.576], [4.002, 5.354, 10.508], [5.821, 3.131, 16.063], [7.448, 3.876, 18.177], [9.771, 7.652, 14.3], [8.632, 0.279, 17.051], [7.317, 6.512, 18.052], [0.076, 2.441, 15.14], [1.954, 7.475, 16.371], [5.901, 7.181, 15.57], [0.34, 6.239, 15.409], [6.421, 0.235, 14.513], [4.082, 0.96, 13.546], [7.556, 1.988, 14.685], [9.121, 4.31, 20.202], [8.905, 3.628, 14.616]]}, "structure_after_r2SCAN": {"cell_angstrom": [10.5, 10.5, 29.0], "elements": "O O O O O Si Si O Si Si Si Si O O O O O O Si O O O Si O Si Si O Si Si O O O O O O Si O O O O Si O O O O Si Si Si O O O Si Si Si O O O O O O O Si O O O Si O O Si Si O O Hf Hf O Hf Hf O Hf O O O O O Hf O O O O Hf O O Hf Hf Hf Hf Hf O Hf O O Hf Hf O O O O O O O O Hf O O Hf O Hf O O O O O Hf O O Hf O O O O O Hf O O O O Hf O Hf O O O Hf O Lu Tl Tl O O Tl O O O Tl Lu Lu O O O Lu", "tags": "1110001010101101001111000100110001011100111010110101001111011100011100002121211222111211111221211111222121112222222222212111111221222111211212221111111111111111", "positions_angstrom": [[7.358, 0.689, 9.597], [0.838, 7.945, 9.17], [0.846, 8.784, 11.74], [3.056, 2.138, 5.211], [9.836, 2.84, 7.504], [6.588, 8.017, 8.46], [8.976, 8.081, 13.488], [6.633, 6.939, 7.256], [2.462, 8.203, 9.123], [5.746, 5.693, 6.768], [6.705, 3.914, 12.232], [9.728, 3.36, 5.949], [9.463, 9.888, 10.377], [3.019, 1.929, 11.039], [7.892, 8.933, 8.306], [5.468, 0.894, 11.444], [4.562, 0.267, 6.378], [6.863, 2.815, 7.444], [7.649, 6.63, 10.833], [0.177, 4.744, 13.568], [7.482, 2.656, 11.463], [6.47, 7.43, 9.976], [1.737, 2.535, 6.044], [1.404, 1.349, 7.121], [3.181, 6.99, 6.624], [10.447, 6.595, 9.585], [0.522, 5.616, 8.453], [4.098, 9.515, 7.245], [10.313, 10.029, 11.762], [3.079, 8.879, 13.028], [2.936, 9.624, 8.396], [5.341, 8.984, 8.134], [10.031, 4.957, 6.074], [0.579, 0.979, 11.881], [1.696, 6.51, 6.222], [1.39, 2.133, 11.015], [2.991, 7.948, 10.629], [2.863, 10.09, 15.312], [3.284, 7.019, 8.258], [5.412, 4.876, 8.129], [2.197, 7.971, 12.095], [0.708, 1.899, 9.541], [6.866, 5.206, 11.147], [1.871, 3.975, 6.813], [5.092, 3.309, 12.331], [6.883, 3.196, 5.849], [0.934, 5.149, 12.231], [4.286, 1.842, 12.085], [3.531, 8.483, 6.122], [1.311, 3.692, 11.515], [0.426, 2.668, 5.089], [3.758, 10.017, 13.979], [5.512, 3.273, 8.244], [0.095, 1.511, 8.076], [8.822, 6.648, 9.647], [7.335, 4.407, 13.569], [0.22, 5.948, 11.019], [7.922, 8.367, 14.65], [6.562, 4.777, 5.719], [2.1, 6.359, 12.534], [9.269, 9.68, 12.96], [8.533, 10.185, 9.103], [9.449, 0.382, 7.978], [4.343, 6.039, 6.044], [8.344, 2.953, 5.241], [6.562, 1.684, 10.553], [5.608, 2.732, 9.717], [8.231, 7.345, 12.152], [0.892, 5.282, 6.914], [4.426, 1.811, 6.002], [4.299, 2.592, 7.425], [5.72, 2.302, 5.154], [7.534, 1.273, 23.487], [0.564, 2.85, 19.861], [2.281, 0.13, 23.906], [0.48, 7.348, 19.73], [4.033, 1.28, 23.487], [5.683, 8.967, 20.201], [0.72, -0.17, 19.474], [2.278, 5.383, 23.914], [0.53, 2.533, 21.908], [9.281, 7.823, 23.856], [0.687, 8.657, 18.166], [0.206, 3.176, 17.907], [3.801, 2.49, 19.777], [5.786, 0.13, 23.91], [5.281, 9.577, 14.06], [1.962, 4.307, 16.156], [2.108, 9.04, 20.294], [7.772, 2.309, 19.82], [9.737, 1.267, 19.704], [0.528, 5.059, 22.1], [4.028, 6.533, 23.484], [2.322, 9.079, 16.945], [9.281, 9.191, 22.378], [2.569, 5.482, 17.798], [7.427, 7.493, 19.662], [5.791, 3.343, 20.204], [9.114, 4.937, 18.172], [9.19, 6.433, 19.778], [9.278, 5.381, 23.917], [0.53, 1.276, 23.487], [5.782, 9.194, 22.382], [7.157, 0.64, 19.19], [5.78, 5.386, 23.914], [4.345, 6.367, 17.98], [4.461, 1.147, 18.591], [0.48, 5.883, 18.05], [7.533, -0.192, 22.089], [5.78, 2.572, 23.862], [9.282, 2.568, 23.87], [2.28, 9.197, 22.378], [2.278, 7.824, 23.85], [0.53, 7.785, 21.897], [7.531, 6.53, 23.486], [0.53, -0.188, 22.092], [9.28, 3.94, 22.395], [7.54, 2.531, 21.908], [5.777, 7.826, 23.856], [3.909, 8.935, 18.095], [4.032, 7.785, 21.898], [2.376, 6.518, 19.648], [1.345, 2.369, 16.527], [2.228, 3.882, 20.303], [7.16, 8.603, 18.055], [5.697, -0.38, 18.326], [5.77, 6.371, 20.088], [7.536, 7.78, 21.9], [4.03, 5.058, 22.101], [1.421, 0.472, 17.501], [4.034, -0.189, 22.094], [5.781, 3.946, 22.392], [2.283, 2.571, 23.862], [3.753, 3.819, 18.251], [1.996, 1.376, 19.905], [9.267, 4.903, 16.118], [0.529, 6.532, 23.484], [6.272, 0.184, 16.495], [4.114, 7.586, 19.722], [9.28, 0.125, 23.908], [9.628, 9.022, 20.198], [7.533, 5.057, 22.1], [2.278, 3.944, 22.391], [4.033, 2.533, 21.905], [5.764, 4.811, 18.588], [4.091, 5.39, 10.617], [5.866, 2.599, 16.049], [7.629, 3.414, 18.163], [10.299, 7.395, 14.026], [8.835, -0.249, 17.327], [7.441, 6.039, 18.064], [0.112, 2.128, 15.17], [2.165, 7.142, 16.387], [6.267, 6.976, 15.829], [0.53, 5.961, 15.464], [7.117, -0.15, 14.634], [3.7, 1.088, 13.374], [7.652, 1.846, 14.583], [9.289, 3.841, 20.208], [9.027, 3.441, 14.564]]}, "run_times": ["melt and quench of 2 cells with the learned potential PET-MAD, 64 runs (160 atoms): 1,968 to 5,215 s each on 4 vCPUs (AMD EPYC, Intel Xeon).", "r²SCAN relaxation, 125 runs (160 atoms): 128 to 1,288 s each on 16 vCPUs (AMD EPYC, Intel Xeon).", "HSE06 single point, 4 runs (160 atoms): 514 to 918 s each on 16 vCPUs (AMD EPYC, Intel Xeon)."]}